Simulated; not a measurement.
{"compound": "Lu(bipy)(hfac)3", "formula": "C25H11F18LuN2O6", "g_per_mol": 952.3, "ligands_with_charges_guessed_from_their_bond_lengths": {"bipy": "c1ccnc(c1)-c1ccccn1, bound by 2 N in the start", "hfac": "FC(F)(F)C(=O)C=C([O-])C(F)(F)F, bound by 2 O in the start"}, "crystal": "This packing is hypothetical. The start is the measured structure of Dy(bipy)(hfac)3 (at 113 K, Ya-Li Wang et al., 2013, doi:10.1021/ic400006n; COD 4335317), with its Dy replaced by Lu. A real crystal of the compound, if there is one, may pack or join in another way, which would probably make it less volatile. Some of its sites were disordered, and only one of each was kept. As it's used here, it's in P2_1/c and is made of molecules, with 8 C25H11F18LuN2O6 in a primitive cell.", "method": "Plane-wave PAW DFT in VASP 6.6.1, at 520 eV, without spin–orbit coupling. rev-vdW-DF2 relaxed the crystal, with its cell and in its starting symmetry unless a mode at Γ proved clearly unstable, and the free molecule. r²SCAN-D4, r²SCAN+rVV10 and, in all but the dearest crystals, PBE0-D4 are single points on those structures. The compound is taken to stay this crystal and to evaporate whole: melting, other crystal forms, the loss of a ligand and decomposition weren't calculated, so a value doesn't show that it can be sublimed. Each molecule is in a cube that keeps it over 9 Å from its images, with a dipole correction. The crystal's k-mesh is 1×1×1 for its energies, in a primitive cell of 15.6×18.8×21.4 Å, and repeats over at least 10.5 Å for its relaxation. This crystal has no PBE0-D4, as it would probably have taken over 10 hours on the one machine of 32 CPUs that a run has. No larger or smaller molecule was tried in the vapour. Its vibrations weren't calculated, so it has no vapour pressure, and the crystal's stability is untested.", "known_errors": ["In a check against measurements, rev-vdW-DF2 met our marks for enthalpies and temperatures, but missed our mark for changes between like compounds. They're mostly halides, carbonyls, cyclopentadienyls and β-diketonates, with no amide or alkoxide. Some vibrations, single points and gases' shapes were redone after its first scores.", "On 69 measured crystals the enthalpy's mean error was 13% in rev-vdW-DF2, 13% in r²SCAN-D4, 19% in r²SCAN+rVV10 and 11% in PBE0-D4, with biases of +8%, +3%, +17% and +3%. Part of that is the measurements', as two of one compound differ by 13% on average, in the 39 that have several. In rev-vdW-DF2 the change between 92 like pairs was off by 14 kJ/mol (81% of its mean size), with the right sign in 40 of the 53 changes of 10 kJ/mol or more.", "On 29, the kelvins at which a measured pressure is reached were off by 8%, 12%, 8% and 12%, in that order of methods, and the pressures by a mean 1.0, 1.6, 1.0 and 1.7 powers of ten. For the 16 metal-organics, hypothetical packings included, log10 of the calculated pressure over the measured one averaged +1.2, +1.9, +0.1 and +2.4, and 9 M(acac)3's entropies of sublimation were 12 to 20% too high, which r²SCAN+rVV10's high enthalpies offset.", "Hypothetical packings were off by 24% in 25 enthalpies and 15% in 6 temperatures, in rev-vdW-DF2. The worst temperature, ZrBr4's, was off by -44%.", "A second DFT program, our DFT code, repeated 44 early crystals' static energies on the same structures. It differed by a mean 1.5% in r²SCAN+rVV10, but was always lower in rev-vdW-DF2: by 4 to 7% for compounds with carbon, and by up to 18% for halides.", "In small crystals, 680 eV (six tested) or finer grids (five) moved the static energies by 0.6% at most. Another 3 Å on the least vacuum and the mesh's least repeat (eleven) moved them by up to 0.3%, or 2% in SbI3. A larger cell for the vibrations moved six crystals' entropies by up to 1.6%, and their lowest optical modes by up to 7%, but in 39 whose first cell had forces of over 0.04 eV/Å it moved the entropy by up to 6%, and in 17 of those a low mode by 10 to 58%. ", "For a random 30 early molecules of over 35 atoms, a longer search of the gas's shapes, from another seed, gained at most 0.6 kJ/mol (0.3% of the static energy). "], "spin": {"net_unpaired_electrons": "0", "about": "No other spin of the crystal's own molecule was calculated. The 4f shell of Lu is held in the core, and isn't counted."}, "sublimation": [{"change": "Lu(bipy)(hfac)3, crystal → Lu(bipy)(hfac)3, gas", "static_energy_kJ_per_mol": {"rev-vdW-DF2": 160.3, "r²SCAN-D4": 155.1, "r²SCAN+rVV10": 191.0, "range": "35.9 kJ/mol, 21% of their mean size"}, "enthalpy_at_298_K_kJ_per_mol_guessed_as_2RT_less": {"rev-vdW-DF2": 155.3, "r²SCAN-D4": 150.2, "r²SCAN+rVV10": 186.0, "range": "35.8 kJ/mol, 22% of their mean size"}}], "parts_of_the_first_static_energy_kJ_per_mol": {"parting_the_rigid_molecules_in_rev-vdW-DF2": 176.5, "their_relaxing_in_the_gas_in_rev-vdW-DF2": -16.2, "the_D4_term_of_r²SCAN-D4": 102.8}, "in_rev-vdW-DF2": {"mean_bonds_Å": {"relaxed_crystal": {"Lu–O": 2.283, "Lu–N": 2.45}, "gas": {"Lu–O": 2.265, "Lu–N": 2.46}}, "crystal": {"density_g_per_cm3": 2.128, "short_contacts_between_molecules_Å": {"F···H": 2.29, "F···F": 2.65, "F···C": 2.98, "Lu···C": 4.34}, "space_group": "P2_1/c", "hall_symbol": "-P 2ybc", "cell_Å_and_degrees": [21.439, 18.809, 15.59, 90.0, 108.963, 90.0], "fractional_sites": "Lu 0.4965 0.2259 0.7281; Lu 0.9994 0.5248 0.7425; F 0.3700 0.0016 0.6831; F 0.3637 0.0245 0.5423; F 0.2765 0.0379 0.5854; F 0.3072 0.3440 0.7329; F 0.2614 0.3383 0.5848; F 0.2289 0.2659 0.6732; F 0.5893 0.9992 0.8547; F 0.6881 0.0351 0.9363; F 0.6652 0.0159 0.7902; F 0.7739 0.2653 0.8803; F 0.7058 0.3560 0.8539; F 0.7199 0.2968 0.7399; F 0.6495 0.1866 0.4964; F 0.6727 0.1362 0.6306; F 0.5891 0.0982 0.5163; F 0.5755 0.4223 0.5095; F 0.6071 0.4314 0.6582; F 0.5041 0.4515 0.5776; F 0.2138 0.7081 0.9217; F 0.1160 0.7276 0.9338; F 0.1323 0.7435 0.8030; F 0.2151 0.3929 0.8848; F 0.2029 0.4257 0.7449; F 0.2756 0.4795 0.8593; F 0.1061 0.6409 0.5273; F 0.1804 0.6095 0.6557; F 0.1693 0.5483 0.5316; F 0.0295 0.3292 0.4895; F 0.0041 0.2979 0.6100; F 0.1073 0.3171 0.6210; F 0.7847 0.7195 0.6225; F 0.8633 0.7337 0.5623; F 0.8840 0.7506 0.7085; F 0.7864 0.3947 0.6219; F 0.7216 0.4837 0.6281; F 0.7892 0.4384 0.7541; O 0.4275 0.1332 0.6585; O 0.3922 0.2719 0.6717; O 0.5572 0.1318 0.8016; O 0.6002 0.2685 0.7861; O 0.5428 0.1799 0.6274; O 0.5026 0.3181 0.6371; O 0.0646 0.6142 0.8229; O 0.1019 0.4762 0.8030; O 0.0535 0.5680 0.6485; O 0.0009 0.4339 0.6480; O 0.9333 0.6198 0.6774; O 0.8948 0.4809 0.6864; N 0.4481 0.1944 0.8452; N 0.4884 0.3261 0.8248; N 0.9526 0.5562 0.8612; N 0.9876 0.4238 0.8355; C 0.3735 0.1616 0.9569; C 0.4453 0.4472 0.8924; C 0.3959 0.1078 0.9129; C 0.4884 0.4531 0.8426; C 0.3894 0.2318 0.9450; C 0.4254 0.3798 0.9099; C 0.3181 0.1735 0.6412; C 0.6700 0.1692 0.8455; C 0.5800 0.2811 0.5649; C 0.4332 0.1266 0.8581; C 0.5091 0.3912 0.8109; C 0.4272 0.2470 0.8889; C 0.4474 0.3200 0.8748; C 0.3659 0.1233 0.6391; C 0.3360 0.2451 0.6589; C 0.6186 0.1200 0.8325; C 0.6566 0.2402 0.8196; C 0.5770 0.2089 0.5844; C 0.5430 0.3305 0.5953; C 0.3432 0.0463 0.6120; C 0.2825 0.2986 0.6626; C 0.6399 0.0416 0.8542; C 0.7149 0.2901 0.8248; C 0.6223 0.1575 0.5556; C 0.5566 0.4096 0.5835; C 0.8808 0.5905 0.9758; C 0.9384 0.3031 0.8957; C 0.9053 0.6439 0.9338; C 0.9832 0.2966 0.8485; C 0.8932 0.5198 0.9604; C 0.9202 0.3708 0.9147; C 0.1758 0.5735 0.8568; C 0.0796 0.4657 0.5758; C 0.8222 0.5805 0.6508; C 0.9412 0.6244 0.8775; C 0.0063 0.3583 0.8196; C 0.9294 0.5039 0.9025; C 0.9459 0.4304 0.8843; C 0.1264 0.6241 0.8506; C 0.1592 0.5031 0.8306; C 0.0845 0.5369 0.6025; C 0.0388 0.4191 0.6032; C 0.8716 0.6305 0.6564; C 0.8382 0.5082 0.6670; C 0.1479 0.7015 0.8781; C 0.2143 0.4505 0.8305; C 0.1352 0.5839 0.5781; C 0.0438 0.3400 0.5803; C 0.8502 0.7089 0.6370; C 0.7829 0.4555 0.6663; H 0.3450 0.1489 0.0017; H 0.4273 0.4943 0.9176; H 0.3853 0.0521 0.9214; H 0.5058 0.5050 0.8283; H 0.3731 0.2744 0.9802; H 0.3920 0.3745 0.9492; H 0.2671 0.1572 0.6274; H 0.7208 0.1513 0.8731; H 0.6127 0.2992 0.5287; H 0.4527 0.0861 0.8234; H 0.5435 0.3932 0.7725; H 0.8530 0.6037 0.0211; H 0.9179 0.2562 0.9178; H 0.8972 0.6999 0.9445; H 0.9993 0.2446 0.8328; H 0.8751 0.4774 0.9938; H 0.8851 0.3767 0.9515; H 0.2272 0.5897 0.8799; H 0.1103 0.4453 0.5377; H 0.7712 0.5975 0.6333; H 0.9622 0.6644 0.8440; H 0.0408 0.3557 0.7816"}, "gas": {"Lu(bipy)(hfac)3": {"search": "The learned potential OrbMol-v2 relaxed 16 shaken starts, with any groups turned, and no other isomer tried. DFT relaxed the shape that it has in the crystal's start, and the potential's lowest. The second ended lower, by 0.4 kJ/mol.", "ligand_atoms_at_bonding_distance": "Lu has 2 N and 6 O", "dipole_D": 10.31, "structure_Å": "Lu 0.061 -0.037 0.177; F -4.766 -1.193 -0.008; F -5.086 -1.468 2.146; F -3.810 -2.874 1.041; F -0.344 0.830 4.929; F -1.302 2.676 4.213; F -2.516 1.098 5.136; F 0.669 -4.181 -3.631; F -1.222 -3.781 -2.590; F 0.442 -4.735 -1.516; F 3.588 -0.548 -4.243; F 4.322 0.407 -2.405; F 2.748 1.378 -3.594; F -1.503 2.272 -4.775; F -0.730 0.218 -4.628; F -2.741 0.696 -3.880; F 0.847 5.161 -1.910; F 2.244 4.176 -0.530; F 0.331 4.961 0.216; O -2.079 -0.703 0.451; O -0.643 0.904 2.145; O 0.120 -2.021 -0.888; O 1.828 0.102 -1.246; O -0.937 0.448 -1.800; O 0.343 2.177 -0.081; N 0.364 -1.776 1.903; N 2.039 0.273 1.593; C 0.344 -3.450 4.126; C 3.924 1.041 3.492; C -0.495 -3.707 3.044; C 3.845 1.702 2.270; C 1.208 -2.361 4.069; C 3.060 -0.022 3.742; C -2.754 -0.087 2.658; C 1.578 -1.730 -2.757; C -0.287 2.684 -2.331; C -0.451 -2.842 1.953; C 2.884 1.286 1.351; C 1.206 -1.539 2.936; C 2.128 -0.392 2.768; C -2.901 -0.710 1.412; C -1.613 0.683 2.923; C 0.627 -2.406 -1.981; C 2.124 -0.523 -2.307; C -0.868 1.432 -2.588; C 0.277 2.953 -1.081; C -4.163 -1.556 1.148; C -1.459 1.333 4.313; C 0.128 -3.787 -2.447; C 3.208 0.171 -3.152; C -1.473 1.165 -3.982; C 0.919 4.332 -0.835; H 0.332 -4.095 5.006; H 4.652 1.344 4.246; H -1.179 -4.556 3.037; H 4.506 2.533 2.024; H 1.878 -2.158 4.903; H 3.115 -0.552 4.692; H -3.533 -0.182 3.409; H 1.926 -2.168 -3.688; H -0.284 3.447 -3.103; H -1.085 -2.998 1.078; H 2.777 1.779 0.386"}}}, "run_times": ["r²SCAN single point on a molecule, to choose its spin, in VASP (63 atoms): 438 s on 16 vCPUs (AMD EPYC).", "rev-vdW-DF2 relaxation of a crystal and its cell in VASP, 6 runs (504 atoms): 13,313 to 15,309 s each on 32 vCPUs (AMD EPYC).", "single points on a crystal, up to r²SCAN+rVV10, in VASP (504 atoms): 11,748 s on 32 vCPUs (AMD EPYC).", "rev-vdW-DF2 single point on a molecule in its crystal's shape, in VASP, 2 runs (63 atoms): 295 to 296 s each on 16 vCPUs (AMD EPYC, Intel Xeon).", "a search of a molecule's shapes, with the learned potential OrbMol-v2 (63 atoms): 174 s on 8 vCPUs (AMD EPYC).", "rev-vdW-DF2 relaxation of a molecule in VASP, 2 runs (63 atoms): 3,927 to 6,892 s each on 16 vCPUs (AMD EPYC, Intel Xeon).", "single points on a molecule, up to r²SCAN+rVV10, in VASP (63 atoms): 4,089 s on 16 vCPUs (AMD EPYC).", "single points on a molecule, up to PBE0, in VASP (63 atoms): 36,379 s on 16 vCPUs (AMD EPYC)."]}